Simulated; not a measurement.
{"material": "amorphous Al₈₀Mg₁₄Sr₆ oxide", "nominal_atomic_percent": {"Al": 33.33, "Mg": 5.83, "O": 58.33, "Sr": 2.5}, "how_its_cells_were_made": "The learned potential PET-MAD-S 1.6 cooled 6 melts of about 102 atoms (starting temperature 3000 to 3800 K) at 67 to 84 K/ps, with its pressure corrected to DFT's, to 45% of their starting temperature, and then to 300 K in a few ps. VASP, in r²SCAN+rVV10 without spin, then relaxed each glass's atoms and volume at 0 K. Springs kept the hot anions from pairing. So fast a quench leaves more disorder than a real glass has, and the composition may really crystallise or unmix.", "cell": "Number 3 of 6. One cell's values scatter about the glass's.", "atoms_in_the_cell": {"Al": 34, "Mg": 6, "O": 60, "Sr": 3}, "structure": {"method": "A learned potential's quench, last relaxed in r²SCAN+rVV10 by our DFT code.", "cubic_cell_side_angstrom": 10.531, "positions_angstrom": {"Al": [[10.19, 0.43, 10.39], [7.86, 7.06, 0.44], [9.88, 5.75, 8.24], [8.41, 10.01, 1.96], [1.51, 9.25, 0.77], [0.48, 9.43, 3.23], [5.12, 7.79, 0.16], [8.2, 10.23, 5.14], [9.55, 8.23, 8.59], [5.17, 10.4, 2.17], [7.33, 1.9, 1.04], [1.25, 4.0, 8.58], [3.6, 8.1, 2.97], [3.84, 3.26, 6.34], [5.49, 5.81, 2.16], [8.24, 4.16, 6.29], [2.87, 6.23, 5.58], [8.97, 3.09, 9.1], [3.75, 8.64, 7.15], [7.75, 7.3, 6.18], [6.72, 9.12, 8.32], [10.15, 0.56, 7.68], [1.37, 3.52, 0.97], [3.11, 5.56, 10.42], [0.11, 7.26, 4.69], [2.01, 7.32, 8.73], [2.77, 1.86, 3.69], [1.76, 10.22, 5.59], [2.32, 0.17, 8.75], [0.54, 4.31, 5.47], [5.25, 0.49, 9.9], [3.65, 2.9, 8.96], [8.72, 4.11, 1.33], [5.76, 5.48, 5.12]], "Mg": [[6.57, 1.71, 7.26], [8.1, 7.24, 3.34], [5.5, 9.58, 5.24], [0.24, 6.58, 1.22], [2.76, 4.73, 3.15], [4.25, 2.84, 1.33]], "O": [[4.34, 7.14, 1.67], [1.32, 7.76, 10.45], [7.39, 8.67, 4.97], [6.14, 6.6, 6.37], [1.36, 0.42, 7.24], [3.3, 6.74, 3.99], [2.75, 9.04, 8.55], [8.85, 5.85, 1.52], [10.29, 3.35, 1.5], [1.95, 5.56, 9.09], [10.1, 4.42, 9.43], [2.2, 9.03, 2.37], [8.17, 8.46, 7.51], [6.86, 0.42, 2.29], [9.21, 10.24, 3.58], [0.73, 8.88, 5.03], [7.9, 3.31, 10.45], [1.18, 5.94, 5.13], [6.68, 4.04, 5.53], [2.4, 2.8, 2.16], [6.57, 0.29, 8.76], [10.47, 9.86, 1.45], [9.89, 9.85, 8.98], [3.78, 1.09, 9.1], [4.06, 4.89, 5.59], [8.06, 2.98, 7.62], [4.2, 1.23, 2.65], [1.49, 0.59, 4.05], [6.39, 6.17, 3.6], [6.62, 8.07, 9.72], [3.98, 6.91, 9.65], [5.41, 9.01, 7.22], [4.18, 4.13, 10.18], [4.89, 9.18, 3.39], [9.03, 6.76, 5.07], [9.46, 3.8, 5.09], [1.48, 0.18, 10.29], [6.34, 6.12, 0.63], [2.98, 7.07, 7.07], [1.66, 3.43, 4.47], [8.36, 5.66, 7.33], [8.65, 0.75, 0.66], [0.31, 7.28, 7.88], [10.5, 7.63, 2.96], [7.93, 8.36, 1.66], [1.9, 2.99, 9.92], [4.88, 9.65, 0.5], [5.03, 3.01, 7.7], [3.86, 2.09, 5.1], [2.56, 3.29, 7.56], [7.79, 3.01, 2.38], [10.07, 1.72, 9.03], [9.1, 6.95, 9.69], [0.31, 4.53, 7.18], [4.64, 4.34, 2.55], [3.37, 9.6, 5.75], [9.36, 0.44, 6.2], [1.93, 5.25, 1.27], [6.74, 0.67, 5.52], [5.67, 1.81, 0.41]], "Sr": [[10.03, 2.11, 3.56], [6.0, 5.3, 8.61], [6.06, 2.37, 3.93]]}}, "density": {"method": "The volume that VASP's r²SCAN+rVV10 gave after the learned potential's quench.", "known_error": "It was 4% from the measured density (root mean square) in 45 oxide glasses and dense films.", "g_per_cm3": 3.25}, "thermal_conductivity": {"method": "Calculated by the harmonic theory of Allen and Feldman, in r²SCAN+rVV10 without spin, by our plane-wave PAW DFT code. That relaxed the cell's atoms again at its volume, to 0.003 eV/Å, and found its force constants by perturbation theory, at 500 eV and Γ. They were interpolated to 4×4×4 wavevectors, with the long-ranged forces of the Born charges. A mode's diffusivity sums its couplings to the others by the heat flux, and we gave that sum's delta function a Gaussian's standard deviation of 1.4 meV, which is four spacings of the lower half of the modes. The modes have Bose–Einstein statistics, and the structure is frozen at every temperature. Anharmonicity, the long free paths of sound waves, any electrons' heat and a film's interfaces are left out.", "known_error": "It usually reads low, and it failed its check on films. For about 55 bulk oxide glasses at room temperature, it gave a median 0.8 of the measured value, and 0.65 to 1.1 for eight in ten. About a quarter of those were measured as diffusivities, which we multiplied by our own heat capacities. For 19 oxide and nitride films the median was 0.8 too, but that range was 0.5 to 1.6, and it predicted the changes between one laboratory's films no better than assuming none. In–Zn and In–Ga–Zn oxides read 0.45 to 0.75, and no oxide of Hf or Zr could be checked. Other temperatures are nearly unchecked, and the cold values can be much lower still, as Si₃N₄'s was at 100 K.", "at_300_k_w_per_m_k": 1.36, "along_x_y_and_z_at_300_k_w_per_m_k": [1.37, 1.33, 1.39], "by_temperature_w_per_m_k": {"100 K": 0.548, "150 K": 0.853, "200 K": 1.08, "250 K": 1.24, "300 K": 1.36, "400 K": 1.51, "500 K": 1.6, "600 K": 1.65}}, "dielectric_response": {"method": "Perturbation theory in r²SCAN+rVV10 by our DFT code, on a shifted 2×2×2 mesh, with the ions' part from the harmonic modes at Γ. One soft mode can dominate that part in a cell.", "known_error": "These weren't themselves checked against measurements. In 356 oxide cells both constants were a median 2% above those of a method in VASP, whose static constant erred by about 25% against measured oxides. That one was 1.6 to 1.8 times too high for five of nine films with much La or Zr, and only 0.4 to 0.6 of the four highest measured constants, those of Nb₂O₅, SrTa₂O₆, LaLuO₃ and a bismuth borate.", "electronic_dielectric_constant": 2.83, "static_dielectric_constant": 9.57, "mean_born_charges_e": {"Al": 2.68, "Mg": 2.07, "O": -1.85, "Sr": 2.44}}, "run_times": ["r²SCAN+rVV10 relaxation, perturbation theory with a field and Allen–Feldman sums in our DFT code (103 atoms): 386 s on 16 vCPUs (AMD EPYC)."]}